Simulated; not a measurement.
{"formula": "GdOs2CP", "space_group": "Cmcm", "property": "magnetic moments under pressure", "method": {"name": "r²SCAN, from cells of slightly less and more volume with the shape and atoms relaxed, at 0 K", "program": "dft", "known_error": "In our tests of r²SCAN on three strongly magnetic metals, the net moment's fall with pressure was within 12% of the measured one in two of them, but three times too small in YFe₂, and in 29 crystals whose d ln m/d ln V was 1 or more, another meta-GGA found no magnetic order in half, and typically differed by a factor of two in the rest."}, "notes": ["The values leave out spin–orbit coupling.", "The remaining notes are on the crystal's structure and ground state.", "r²SCAN can choose the wrong magnetic order in a metal."], "structure": {"cell": {"a": 3.844, "b": 11.034, "c": 7.037}, "sites": [["Gd", "4c", 0, 0.4552, 0.25], ["Os", "8f", 0, 0.1667, 0.0532], ["C", "4a", 0, 0, 0], ["P", "4c", 0, 0.7303, 0.25]], "relaxed_in": "r²SCAN", "starting_structure": "a calculated one from the Open Quantum Materials Database"}, "values": {"log_moment_slope_with_log_volume": 0.02, "hydrostatic_bulk_modulus_GPa": 223}, "ground_state": {"method": "r²SCAN", "program": "dft", "energy_above_hull_meV_per_atom": 152, "magnetic_order": "antiferromagnetic"}, "notes_on_the_results": {"notes": ["With 2% less and more volume (steps of 0.02 in ln V), and the shape and atoms relaxed, in the same magnetic order, the pressure changes by +4.69 and −4.24 GPa, which is a bulk modulus of 223 GPa. Each 1% of volume changes a by 0.47%, b by 0.23% and c by 0.29%.", "The integral of the spin density's size, which is 1.45 μB per atom, changes by −0.04% when squeezed and by +0.05% when stretched, so d ln m/d ln V is 0.02."]}, "run_times": {"this_property": ["r²SCAN relaxation in a fixed cell, 6 runs (10 atoms, 600 k-points, spin-polarised): from 30 s (2 steps) to 76 s (5 steps) on 16 vCPUs (AMD EPYC), summing to 4.8 min."]}}